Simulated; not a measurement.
{"material": "TiS on 4H-SiC(0001)", "family": "contacts to silicon carbide", "design": {"semiconductor": "4H-SiC", "face": "(0001)", "contact": "TiS"}, "name": "TiS on 4H-SiC(0001)", "semiconductor": "4H-SiC", "semiconductor_face": "(0001)", "contact": "TiS", "contact_structure": "relaxed from COD 9008918", "contact_space_group": "P6_3/mmc", "spin": "none, so any magnetic order is left out", "terminating_element": null, "segregated_element": null, "method": "Periodic cells of alternating semiconductor and contact, each with two interfaces and its own orientation of the contact, which takes the strain. The learned potential PET-MAD chose each cell's endings and arrangement. Our DFT code then relaxed all but the semiconductor's middle in r²SCAN (PAW, 480 eV). A barrier joins r²SCAN's Fermi level to the bulk's HSE06 band edges through the electrostatic potential in that middle, with spin–orbit coupling in the valence edge. It is the named face's, and the interface energy is the mean of that face's and the opposite one's. The interface energy is against the bulk semiconductor and the strained contact, whose strain energy is the learned potential's, at the chemical potentials given, which are in the middle of any range that is left free, and against the pure element for any added atoms. That with no reservoir has each cell at the potentials that favour it least, of those that the two crystals allow. A relaxation has settled once its forces are under 0.12 eV/Å and the next step promises under 0.03 eV, or once they are under 0.35 eV/Å and two steps have gained under 0.03 eV.", "check_against_measurements": {"summary": "This method failed its comparison with measurements on such contacts. Against 8 published barriers of cleanly laid or reacted contacts on bare 6H-SiC, it was 0.39 eV off (root mean square), and 0.18 eV too high on average. Seven more, on oxygen-covered 3C-SiC, were 0.71 eV too low. Over all 15, the difference between two contacts was 0.51 eV off, which is worse than the 0.41 eV of predicting none, and had the right sign in only 12 of 23 pairs that differ by 0.2 eV or more. Most compounds, and interface energies, are unchecked. The calculated gaps are 0.11 to 0.14 eV under the measured ones in Hara's thesis (Kyoto University). So these values are this method's, and aren't known to be a real contact's.", "properties": {}}, "notes": ["with one cell, the barrier is that of the arrangement found, and another search could give a different one", "on this polar face the barrier is rough, as the potential's slope in the semiconductor's middle is followed in a straight line to the face", "every interface is clean and at 0 K; the search lets the outer 3 to 4 Å of each crystal mix, which for a reactive metal can take up most or all of the contact, as that may be only 11 Å thick", "the search is short and can miss the lowest arrangement, and the barriers have no image lowering or band bending", "the k-mesh is shifted to leave out the zone's centre, so states at a band's very edge aren't sampled; a negative barrier means that the Fermi level lies in the band, and its size is rough", "VASP supplied the band edges' small steps from the k-mesh to the true extrema, and the spin–orbit shift", "the search could add or remove outer atoms, so the element that meets the contact needn't be the one that usually ends this face"], "caution": "Some of these results are doubtful; see the notes after them.", "electron_barrier_eV": -0.32, "hole_barrier_eV": 3.46, "hse06_band_gap_eV": 3.14, "interface_energy_J_per_m2": 1.23, "interface_energy_with_no_reservoir_J_per_m2": 1.23, "values_are": "means over the cells", "cells_without_a_result": 0, "barrier_standard_error_eV": 0.27, "barrier_standard_error_is": "from the 0.27 eV by which such a contact's cells usually scatter", "chemical_potentials_against_the_elements_eV": {"Si": -0.36, "C": -0.36, "Ti": -1.59, "S": -1.59}, "cells": [{"contact_face": "(0001)", "contact_strains_percent": [-5.9, -5.9], "area_angstrom2": 24.6, "formula": "C27S15Si27Ti15", "electron_barrier_eV": -0.32, "hole_barrier_eV": 3.46, "interface_energy_J_per_m2": 1.23, "rough_electron_barrier_at_the_opposite_face_eV": 0.59, "k_mesh": [6, 6, 1], "largest_force_eV_per_angstrom": 0.054, "relaxation_settled": true, "thickest_mixed_layer_angstrom": 0.0, "contact_atoms": 30, "contact_atoms_over_3.6_angstrom_from_the_semiconductors": 21, "structure_from_the_learned_potential": {"lattice_angstrom": [[0.0, 5.327, 0.0], [-4.614, -2.664, 0.0], [1.538, -0.879, 39.338]], "species": ["S", "S", "S", "Ti", "Ti", "Ti", "C", "C", "C", "Si", "Si", "Si", "C", "C", "C", "Si", "Si", "Si", "C", "C", "C", "Si", "Si", "Si", "C", "C", "C", "Si", "Si", "Si", "C", "C", "C", "Si", "Si", "Si", "C", "C", "C", "Si", "Si", "Si", "C", "C", "C", "Si", "Si", "Si", "C", "C", "C", "Si", "Si", "Si", "C", "C", "C", "Si", "Si", "Si", "S", "S", "S", "Ti", "Ti", "Ti", "S", "S", "S", "Ti", "Ti", "Ti", "S", "S", "S", "Ti", "Ti", "Ti", "S", "S", "S", "Ti", "Ti", "Ti"], "cartesian_positions_angstrom": [[-3.075, -0.003, -13.608], [-4.613, 2.661, -13.608], [-1.537, 2.661, -13.608], [-1.536, 0.885, -11.978], [-4.612, 0.885, -11.978], [-3.074, -1.779, -11.978], [-1.538, 2.662, -10.404], [-4.614, -2.665, -10.404], [-3.076, -0.002, -10.404], [-3.075, 1.774, -9.744], [-1.537, 4.437, -9.744], [-4.613, -0.89, -9.744], [-3.076, 1.773, -7.873], [-1.538, 4.437, -7.873], [-4.614, -0.89, -7.873], [-3.076, 3.549, -7.232], [-4.614, 0.886, -7.232], [-1.538, 0.886, -7.232], [-1.537, 0.887, -5.353], [-3.075, -1.777, -5.353], [-4.613, 0.887, -5.353], [-4.614, -0.889, -4.717], [-1.538, 4.438, -4.718], [-3.076, 1.775, -4.717], [-4.614, -0.888, -2.836], [-1.538, 4.44, -2.836], [-3.076, 1.776, -2.836], [-3.076, 0.0, -2.205], [0.0, 0.0, -2.205], [-1.538, 2.664, -2.205], [-3.076, 0.0, -0.312], [0.0, 0.0, -0.312], [-1.538, 2.664, -0.312], [-4.614, -0.888, 0.312], [-1.538, 4.44, 0.312], [-3.076, 1.776, 0.312], [-4.614, -0.888, 2.199], [-1.538, 4.44, 2.199], [-3.076, 1.776, 2.199], [-1.538, 0.888, 2.83], [-3.076, -1.776, 2.83], [-4.614, 0.888, 2.83], [-1.538, 0.89, 4.737], [-3.075, -1.774, 4.738], [-4.613, 0.89, 4.738], [-4.613, -0.886, 5.34], [-1.538, 4.441, 5.34], [-3.075, 1.777, 5.34], [-1.537, 4.441, 7.254], [-4.613, -0.886, 7.254], [-3.075, 1.778, 7.255], [-1.537, 2.666, 7.855], [-4.613, 2.666, 7.856], [-3.075, 0.002, 7.856], [-1.538, 2.666, 9.789], [-3.076, 0.002, 9.789], [-4.613, 2.666, 9.789], [-1.537, 4.442, 10.359], [-4.613, -0.885, 10.359], [-3.075, 1.778, 10.359], [-1.538, 4.446, 12.554], [-4.614, -0.882, 12.554], [-3.076, 1.782, 12.554], [-1.54, 2.671, 14.116], [-3.078, 0.008, 14.116], [-4.616, 2.671, 14.116], [-1.539, 0.896, 15.806], [-3.077, 3.559, 15.806], [-4.615, 0.896, 15.806], [-1.539, 2.67, 17.432], [-3.077, 0.007, 17.432], [-4.614, 2.67, 17.432], [-4.614, -0.881, 19.096], [-1.539, 4.446, 19.096], [-3.076, 1.783, 19.096], [-1.539, 2.67, 20.746], [-3.076, 0.006, 20.746], [-4.614, 2.67, 20.746], [-1.538, 0.894, 22.404], [-3.076, 3.558, 22.404], [-4.614, 0.894, 22.404], [-1.538, 2.67, 24.054], [-3.076, 0.006, 24.054], [-4.614, 2.67, 24.054]]}, "structure_relaxed_in_r2scan": {"lattice_angstrom": [[0.0, 5.327, 0.0], [-4.614, -2.664, 0.0], [1.536, -0.881, 39.325]], "species": ["S", "S", "S", "Ti", "Ti", "Ti", "C", "C", "C", "Si", "Si", "Si", "C", "C", "C", "Si", "Si", "Si", "C", "C", "C", "Si", "Si", "Si", "C", "C", "C", "Si", "Si", "Si", "C", "C", "C", "Si", "Si", "Si", "C", "C", "C", "Si", "Si", "Si", "C", "C", "C", "Si", "Si", "Si", "C", "C", "C", "Si", "Si", "Si", "C", "C", "C", "Si", "Si", "Si", "S", "S", "S", "Ti", "Ti", "Ti", "S", "S", "S", "Ti", "Ti", "Ti", "S", "S", "S", "Ti", "Ti", "Ti", "S", "S", "S", "Ti", "Ti", "Ti"], "cartesian_positions_angstrom": [[-3.076, 0.0, -13.584], [-4.614, 2.664, -13.584], [-1.538, 2.664, -13.584], [-1.537, 0.888, -11.947], [-4.613, 0.888, -11.947], [-3.075, -1.776, -11.947], [-1.538, 2.664, -10.387], [-4.614, -2.663, -10.387], [-3.076, 0.0, -10.387], [-3.076, 1.776, -9.765], [-1.538, 4.44, -9.765], [-4.614, -0.888, -9.765], [-3.076, 1.776, -7.872], [-1.538, 4.439, -7.872], [-4.614, -0.888, -7.872], [-3.076, 3.552, -7.247], [-4.614, 0.888, -7.247], [-1.538, 0.888, -7.247], [-1.538, 0.888, -5.348], [-3.076, -1.776, -5.348], [-4.614, 0.888, -5.348], [-4.614, -0.888, -4.728], [-1.539, 4.44, -4.728], [-3.076, 1.775, -4.728], [-4.614, -0.888, -2.836], [-1.538, 4.44, -2.836], [-3.076, 1.776, -2.836], [-3.076, 0.0, -2.205], [0.0, 0.0, -2.205], [-1.538, 2.664, -2.205], [-3.076, 0.0, -0.312], [0.0, 0.0, -0.312], [-1.538, 2.664, -0.312], [-4.614, -0.888, 0.312], [-1.538, 4.44, 0.312], [-3.076, 1.776, 0.312], [-4.614, -0.888, 2.199], [-1.538, 4.44, 2.199], [-3.076, 1.776, 2.199], [-1.538, 0.888, 2.83], [-3.076, -1.776, 2.83], [-4.614, 0.888, 2.83], [-1.537, 0.888, 4.729], [-3.076, -1.777, 4.73], [-4.614, 0.888, 4.73], [-4.613, -0.888, 5.346], [-1.538, 4.44, 5.346], [-3.075, 1.775, 5.347], [-1.538, 4.442, 7.242], [-4.614, -0.885, 7.242], [-3.076, 1.778, 7.243], [-1.538, 2.666, 7.867], [-4.614, 2.666, 7.867], [-3.076, 0.002, 7.867], [-1.538, 2.667, 9.772], [-3.077, 0.003, 9.771], [-4.614, 2.666, 9.772], [-1.538, 4.442, 10.379], [-4.614, -0.886, 10.379], [-3.076, 1.779, 10.379], [-1.534, 4.441, 12.543], [-4.61, -0.886, 12.543], [-3.072, 1.778, 12.543], [-1.534, 2.666, 14.109], [-3.072, 0.002, 14.109], [-4.61, 2.666, 14.109], [-1.534, 0.89, 15.795], [-3.072, 3.554, 15.795], [-4.61, 0.89, 15.795], [-1.54, 2.669, 17.427], [-3.078, 0.006, 17.427], [-4.616, 2.669, 17.427], [-4.614, -0.883, 19.095], [-1.538, 4.444, 19.095], [-3.076, 1.781, 19.095], [-1.539, 2.669, 20.752], [-3.077, 0.005, 20.752], [-4.614, 2.669, 20.752], [-1.538, 0.893, 22.415], [-3.076, 3.557, 22.415], [-4.614, 0.893, 22.415], [-1.539, 2.669, 24.081], [-3.076, 0.006, 24.081], [-4.614, 2.669, 24.081]]}}], "notes_on_the_results": {"notes": ["at electron barriers under 0.06 eV the Fermi level is inside r²SCAN's own conduction band, whose electrons may hold the barrier up"]}, "run_times": ["structure search with the learned potential PET-MAD, 2 runs (84 to 191 atoms): 424 to 986 s each on 16 vCPUs (AMD EPYC).", "r²SCAN relaxation in our DFT code (84 atoms): 90 s on 16 vCPUs (AMD EPYC).", "r²SCAN single point in our DFT code (84 atoms): 119 s on 16 vCPUs (AMD EPYC)."]}